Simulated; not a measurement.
{"formula": "Ag3CuO2", "space_group": "R-3m", "property": "surface energy and band edges", "of": {"face": "(1 1 -2 0)", "termination": "half a plane of Ag, with AgCuO2 at 1.75 Å beneath it as cut"}, "method": {"name": "r²SCAN on a slab, with HSE06 for the band edges that are marked so", "program": "dft", "known_error": "In our tests on ten faces, ionisation energies were on average 0.4 eV off in HSE06 and 0.8 in r²SCAN, and up to 1.1 and 1.7 too low (MgO), and seven faces' affinities 0.3 and 0.4 eV off on average, and up to 0.9 and 1.2; the surface energy is untested."}, "notes": ["The cut leaves half of one plane on each side, and a face that ends in a whole plane can have very different values.", "The cut breaks 7.0 Ag–O (2.09 Å) bonds per nm², besides 14.1 Ag–Ag (3.10 Å) contacts, for the two new faces together.", "The slab is bare and stoichiometric. A learned potential (PET-OMat) chose its cut and starting positions, from which r²SCAN relaxed it, with its middle held. A reconstruction may have been missed.", "The remaining notes are on the crystal's structure and ground state.", "r²SCAN binds monovalent Cu in oxides too weakly against divalent Cu and the metal, by about 0.1 eV for each Cu atom in our test against measurement. So it makes Cu₂O unstable against CuO and Cu, though the real one is stable.", "r²SCAN puts Cu's and Ag's filled d levels too high, so such a compound's gap is typically 0.8 to 1.5 eV too narrow, and can close."], "caution": "Some of these results are doubtful; see the notes after them.", "values": {"surface_energy_J_per_m2": 0.62, "ionisation_energy_eV": 4.31, "electron_affinity_eV": 3.98, "ionisation_energy_hse06_eV": 4.84, "electron_affinity_hse06_eV": 3.56, "gap_at_face_eV": 0.33, "tensile_surface_stress_averaged_over_directions_N_per_m": -0.3, "outer_atoms_move_out_from_slab_middle_A": {"Ag": -1.03}}, "structure": {"cell": {"a": 6.984, "c": 7.057}, "sites": [["Ag", "9d", 0.5, 0, 0.5], ["Cu", "3b", 0, 0, 0.5], ["O", "6c", 0, 0, 0.2455]], "relaxed_in": "r²SCAN", "starting_structure": "a calculated one from the Open Quantum Materials Database", "slab": {"atoms": 42, "thickness_A": 24.4, "surface_cell": {"a": 4.67, "b": 6.2, "gamma": 100.3}}}, "ground_state": {"method": "r²SCAN", "program": "dft", "energy_above_hull_meV_per_atom": 84, "magnetic_order": "none"}, "notes_on_the_results": {"notes": ["Relaxing moves Ag atoms by up to 1.7 Å, so the values are of a face that has rearranged, and may no longer end as it was cut."]}, "run_times": {"this_property": ["The learned potential PET-OMat, first guess at the structure, which DFT may not use (6 atoms): 9 s on 4 vCPUs (AMD EPYC).", "The learned potential PET-OMat, screening and relaxations of candidate slabs, 3 runs (at most 128 atoms): from 53 s (1 face) to 11 min (12 faces) on 16 vCPUs, summing to 13 min.", "r²SCAN relaxation in a fixed cell, 6 runs (cell with vacuum): from 48 s (30 atoms, 16 k-points, 6 steps) to 2.5 min (42 atoms, 16 k-points, 10 steps) on 16 vCPUs (Intel Xeon), summing to 8.7 min.", "r²SCAN single point, 6 runs (cell with vacuum): from 27 s (36 atoms, 25 k-points) to 85 s (42 atoms, 25 k-points) on 16 vCPUs (Intel Xeon), summing to 5.8 min.", "r²SCAN single point, 6 runs: from 16 s (6 atoms, 300 k-points) to 59 s (30 atoms, 9 k-points, cell with vacuum) on 4 vCPUs (Intel Xeon), summing to 3.6 min.", "r²SCAN single point with band energies, 3 runs (cell with vacuum): from 85 s (60 atoms, 25 k-points, bands at 16 k-points) to 2.3 min (42 atoms, 25 k-points, bands at 20 k-points) on 16 vCPUs (Intel Xeon), summing to 5.3 min.", "r²SCAN single point with band energies, 2 runs (6 atoms, bands at 1 k-point): 8 s (175 k-points) and 8 s (6×6×6 k-mesh) on 4 vCPUs (Intel Xeon).", "HSE06 single point, 4 runs: from 8 s (6 atoms, 175 k-points) to 2.6 min (36 atoms, 9 k-points, cell with vacuum) on 16 vCPUs, summing to 7.0 min.", "Together these used 11 vCPU-hours.", "These runs were for 3 cuts of its faces together."]}}